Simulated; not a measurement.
{"formula": "Y6CuS4", "space_group": "Cmcm", "property": "band gap", "method": {"name": "HSE06, without phonons or spin–orbit coupling", "program": "dft", "known_error": "In our tests HSE06 closed several narrow gaps, of up to 0.3 eV, and an optical one of 0.75 eV. A zero can also be false where the real crystal has a lower symmetry."}, "notes": ["The calculation keeps the crystal's symmetry, so it could miss a gap that needs orbitals or charges to order, or atoms to pair."], "values": {"band_gap_eV": 0.0}, "structure": {"cell": {"a": 3.886, "b": 12.807, "c": 20.106}, "sites": [["Y", "4a", 0, 0, 0], ["Y", "4c", 0, 0.1727, 0.25], ["Y", "8f", 0, 0.2738, 0.5872], ["Y", "8f", 0, 0.449, 0.1646], ["Cu", "4c", 0, 0.8396, 0.25], ["S", "8f", 0, 0.0881, 0.1233], ["S", "8f", 0, 0.3607, 0.0394]], "relaxed_in": "r²SCAN", "starting_structure": "a guess, made by putting other elements into another crystal's structure, and relaxing or resizing it with learned potentials"}, "ground_state": {"method": "r²SCAN", "program": "dft", "energy_above_hull_meV_per_atom": 0, "band_gap_eV": 0.0, "magnetic_order": "none"}, "run_times": {"this_property": ["HSE06 single point with band energies (22 atoms, 40 k-points, bands at 8 k-points): 43 s on 32 vCPUs (AMD EPYC).", "HSE06 single point (22 atoms, 40 k-points): 31 s on 32 vCPUs (AMD EPYC).", "Together these used 39 vCPU-minutes."]}}